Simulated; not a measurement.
{"formula": "Zn2SnGeP4", "space_group": "I-4", "property": "band gap under pressure", "method": {"name": "r²SCAN, from cells of slightly less and more volume with the shape and atoms relaxed, at 0 K", "program": "dft", "known_error": "In our tests of r²SCAN on nine mostly stiff crystals without moments, the gap's dE/d ln V was on average 1.0 eV from the measured one and its dE/dP 7 meV per GPa, though a soft crystal's error per GPa can be many times that."}, "notes": ["The slopes leave out spin–orbit coupling, which can change them.", "The remaining notes are on the crystal's structure and ground state.", "The gap in r²SCAN is typically 20 to 30% too narrow, by our tests."], "caution": "Some of these results are doubtful; see the notes after them.", "values": {"gap_slope_with_pressure_meV_per_GPa": 25.0, "gap_slope_with_log_volume_eV": -1.97, "least_direct_gap_slope_with_log_volume_eV": null, "hydrostatic_bulk_modulus_GPa": 78.6}, "structure": {"cell": {"a": 5.548, "c": 11.037}, "sites": [["Zn", "2a", 0, 0, 0], ["Zn", "2c", 0, 0.5, 0.25], ["Sn", "2b", 0, 0, 0.5], ["Ge", "2d", 0, 0.5, 0.75], ["P", "8g", 0.2349, 0.2417, 0.8694]], "relaxed_in": "r²SCAN", "starting_structure": "a calculated one from the Open Quantum Materials Database"}, "ground_state": {"method": "r²SCAN", "program": "dft", "energy_above_hull_meV_per_atom": 7, "band_gap_eV": 1.4, "band_gap_with_spin_orbit_eV": 1.38, "magnetic_order": "none"}, "notes_on_the_results": {"notes": ["With 2% less and more volume (steps of 0.02 in ln V), and the shape and atoms relaxed, the pressure changes by +1.64 and −1.50 GPa, which is a bulk modulus of 78.6 GPa. Each 1% of volume changes a by 0.34% and c by 0.32%.", "The r²SCAN gap changes by +39 meV when squeezed and by −40 meV when stretched, so dE/d ln V is −1.97 eV and dE/dP is 25.0 meV per GPa.", "The least direct gap changes by +98 meV when squeezed and by −119 meV when stretched. Those make no single slope. The squeezed side alone gives a dE/d ln V of −4.88 eV and the stretched side −5.93, and neither counts as a result."]}, "run_times": {"this_property": ["r²SCAN relaxation in a fixed cell, 5 runs (8 atoms, 245 k-points): from 7 s (2 steps) to 20 s (3 steps) on 16 vCPUs, summing to 63 s.", "r²SCAN single point with band energies, 3 runs (8 atoms, 4×4×4 k-mesh): from 7 s to 11 s (both of those: bands at 25 k-points) on 4 vCPUs (AMD EPYC), summing to 25 s.", "Together these used 18 vCPU-minutes."]}}